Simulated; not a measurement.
{"formula": "YAgS2", "space_group": "Pnma", "property": "spin–orbit splittings at the band edges", "method": {"name": "r²SCAN with spin–orbit coupling", "program": "dft", "known_error": "In our tests on 11 semiconductors with no atom heavier than tellurium, r²SCAN's split-off energies were typically 5% under the measured ones (in Carrier and Wei, arXiv:cond-mat/0403409), while its gaps are usually too narrow, and its spin splittings have had only one test against measurement (Sakano et al., arXiv:1205.3005)."}, "notes": ["The bands, and so the gap, were made self-consistent with spin–orbit coupling, with no atom moved.", "The crystal has an inversion, which with time reversal keeps every level twofold, so no band's spins are split.", "Coordinates of k are in the reciprocal axes of the conventional cell.", "The remaining notes are on the crystal's structure and ground state.", "r²SCAN puts Cu's and Ag's filled d levels too high, so such a compound's gap is typically 0.6 to 1.1 eV too narrow, and can close."], "values": {"r²SCAN_gap_without_the_coupling_eV": 1.29, "r²SCAN_gap_with_the_coupling_eV": 1.29, "valence_top_at": "near k = (0.23, 0.23, 0.01)", "conduction_bottom_at": "Γ", "valence_spin_splitting_meV": 0, "valence_spin_splitting_coefficient_α_eV_Å": 0, "conduction_spin_splitting_meV": 0, "conduction_spin_splitting_coefficient_α_eV_Å": 0}, "structure": {"cell": {"a": 7.06, "b": 3.761, "c": 12.424}, "sites": [["Ag", "4c", 0.0919, 0.25, 0.0738], ["Y", "4c", 0.3748, 0.25, 0.8487], ["S", "4c", 0.1898, 0.25, 0.5075], ["S", "4c", 0.3934, 0.25, 0.2584]], "relaxed_in": "r²SCAN", "starting_structure": "a calculated one from the Alexandria database"}, "ground_state": {"method": "r²SCAN", "program": "dft", "energy_above_hull_meV_per_atom": 44, "magnetic_order": "none"}, "notes_on_the_results": {"notes": ["Without the coupling, neither edge is a threefold level that lies clear of the other bands, so no split-off energy is given.", "The remaining notes are on the crystal's structure and ground state.", "The crystal lies 44 meV per atom above another structure of this formula, one built by analogy with a form of YCuS₂, in space group Pnma too but with its atoms arranged differently."]}, "run_times": {"this_property": ["r²SCAN+SOC single point with band energies (16 atoms, 30 k-points, with a search for the band edges over many further k-points): 15 s on 16 vCPUs (AMD EPYC)."]}}